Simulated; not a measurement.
{"film": "amorphous SnO₂", "defect": "one H in an oxygen vacancy", "series": "Single H atoms in oxygen vacancies in amorphous SnO₂, from site to site", "method": "Plane-wave PAW DFT in our DFT code, at the one k-point (¼, ¼, ¼) and at the film's own fixed lattice. r²SCAN found the structures, with the middle of a smooth cutoff at 330 eV in the searches and then at 540 eV. HSE06, DD-PBE0 and HISS are single points at those structures, at 510 eV. DD-PBE0 has 1/ε∞ = 0.259 of exact exchange, by the film's calculated ε∞, and HISS is a double range-separated hybrid. An even number of electrons was relaxed without spin, and then tested for a lower magnetic state in r²SCAN, but in the hybrids only at saddles with a narrow gap. \"HSE06, relaxed\" is no single point, but has each structure converged again in HSE06. At each charge DFT relaxed starting structures about the site, and for a full shell that stayed there a learned potential proposed more. The lowest form at the site was taken, which needn't be the lowest in the cell. Where hops were searched, it then settled, step by step, into any lower minimum that it reaches with its electrons kept, either over less than 0.2 eV or, if that minimum is no hop away, by a way no higher than its lowest hop. Values are for the settled form unless they say otherwise. Only forms with the H on metal were searched, and a hydroxyl beside trapped electrons may lie lower, as one did by 1.1 eV in r²SCAN in a cell of amorphous SnO₂. Further electrons count as the defect's if a metal within 4.2 Å of the H has a good share of them, so their trap may be a new bond beside it. Some starts at −1 moved metals, an O or the H by 1 to 3 Å to make room for one, and how fast such a form arises is unknown. The learned potential followed up only the first round of those starts, and only where that gave a new or lower form. A formation energy has the Fermi level at the conduction edge, counts O from ½O₂ and H from ½H₂ at rest, and has Kumagai and Oba's correction for a charge's images. A level (q/q′) is the Fermi level at which those charges tie. Levels are counted from the same method's conduction edge in the perfect cell, with its atoms at rest, so a negative one is in the gap and a positive one in the band. That edge is at Γ, from a 2×2×2 mesh. Electrons that spread over more than a quarter of the atoms are the band's, and give no value. Atoms' shares and charges, lengths and harmonic wavenumbers are r²SCAN's. A free energy adds the ideal gas and three modes for each atom that comes or goes, and no other change in the film's vibrations or edges. To see whether the glass itself had relaxed, each full shell's form was undone, with any missing O put back in the best of up to 25 holes. A form one hop away wasn't, and may include such a gain. It's the end of one of the lowest few hops, and others may end lower. A metal counts as bonded to O and to H within 2.6 and 2.35 Å for Sn. A bond to O is broken or made if it passes that by 0.15 Å on both sides. Coordinates are in Å from the O, the vacant site, the H or the middle of two H.", "film's_making": "The film is modelled by 6 cubic and periodic cells of 156 atoms, with no surface and no hydrogen of their own. They're fully oxidised (Sn at +4), so no cation dopes them, and they have no carriers. A learned potential cooled each from a melt, at 30 K/ps from 1,900 to 700 K, at no pressure. r²SCAN relaxed the cells to zero pressure, though a cube keeps a shear stress, mostly of 1 to 2 GPa, and aged them: it put a vacancy (neutral, and +2) or a proton at each O, or a hydride beside each metal atom, relaxed, undid that and relaxed again, and kept forms that were over 0.04 eV lower with no O–O or metal–metal bond. A wider search can still find lower ones. A sputtered or ALD film isn't made so, and its structure may differ.", "known_errors": "A random sample of defects was repeated, across some tens of amorphous oxides of In or Sn with various other cations. At the same structures, 34 r²SCAN levels differed in VASP by 0.03 eV, and 70 formation energies by 0.05 (root mean squares; 2 and 4% of the gap). From each method's conduction edge, 136 levels lay on average 0.53 eV higher in r²SCAN than in the RPA with G₀W₀'s edge, and 0.38 higher in HSE06 (20 and 14% of G₀W₀'s gap). DD-PBE0's and HISS's differed from the RPA's by 2 and 4% of it (root mean squares), though their gaps are 19 and 23% wider. None of those was a one-electron level, or that of a hydroxyl's own search. The following tests are of the same methods in amorphous In–Ga–Zn oxides, and not in this film. At 34 sites r²SCAN's search was repeated with twice the effort and another seed. Of their 60 forms, 49 kept their energy within 0.05 eV. Seven came out lower, by up to 0.4 eV (about 30% of r²SCAN's gap), and four higher, by up to 0.75. Forms in five compositions were relaxed again in cells eight times as large, in r²SCAN at the lower cutoff and with no new search. Some bare vacancies then gave their electrons to the band, and fell by 0.4 to 1.5 eV (30% of r²SCAN's gap or more), so the small cell can hold forms that a film wouldn't. They were all three neutral ones whose filled level lay within 0.3 eV of the conduction edge, three of 13 from there to 0.7, and seven of nine at +1 within 0.6, but none of 13 deeper forms. With electrons kept at the defect, 39 levels moved by 0.05 eV (root mean square; 4% of that gap), and 81 formation energies by 0.06, but 20 others, in which more than five atoms move over 0.5 Å, by 0.18 (15%). Those tests were made before starts that rearrange the film were added at −1. With about twice the starts, that form's energy then stayed within 0.05 eV at 11 of 16 sites, fell at two, by up to 0.7 eV (about half of r²SCAN's gap), and rose at three, by up to 0.5. In cells eight times as large, 20 forms with two electrons trapped beside one H were relaxed again too. Five of the nine whose filled level lay over r²SCAN's conduction edge or within 0.3 eV of it gave them to the band, but none of 11 deeper ones. With their electrons kept, their levels moved by 0.05 eV (root mean square; 3% of r²SCAN's gap).", "lab_check": "Nothing that this method gives for defects in this film has been checked against measurements. Against six measured amorphous oxides with Sn or Mg, HSE06's gaps were on average 31% too narrow, and HISS's and DD-PBE0's 12 and 15% off (root mean squares). What follows is of the same method in oxides of In, Ga and Zn alone. We found no measured thermodynamic level or formation energy of this defect in an amorphous film, so those and their trends with composition are unchecked. In crystalline ZnO, r²SCAN makes H on an O site a shallow donor, as is observed. Five of hydrogen's harmonic wavenumbers in crystalline ZnO and In₂O₃ were 5.3% from measured ones in r²SCAN (root mean square, with the stretches' anharmonicity taken out), which just misses our bar of 5%. This defect's two were 8% low and 5% high. HSE06's gap of amorphous InGaZnO₄ is 21% under measured ones, and DD-PBE0's and HISS's are 8 to 9% over.", "cell": {"atoms": "Sn52 O104", "side_Å": 12.63, "film's_density_g/cm³": 6.41}, "site": "cell 2, site 153 (Sn3), an O that was chosen at random, apart from its cell's others", "that_O_in_the_perfect_film": {"its_metals_(and_how_many_O_each_has)": "Sn at 2.00 Å (6 O), Sn at 2.06 Å (6 O), Sn at 2.19 Å (6 O)", "Bader_charge_e": -1.3, "electron's_potential_energy_over_the_mean_at_O_eV": 0.13, "atoms_within_3.5_Å_xyz": "O 0.00 0.00 0.00; Sn -0.75 1.21 -1.41; Sn 0.99 -0.28 1.79; Sn -1.18 -1.84 -0.14; O -0.12 -2.02 1.51; O -2.02 -0.54 -1.42; O -0.58 0.72 2.60; O 0.14 -0.02 -2.81; O 0.41 2.75 -0.59; O 0.52 -2.57 -1.21; O 2.47 -1.37 0.88; O 2.53 1.13 1.75; O 3.13 0.77 -1.13; Sn 1.39 -1.59 -2.78"}, "cell's_gap_eV": {"r²SCAN": 0.89, "HSE06": 1.85, "DD-PBE0": 2.64, "HISS": 2.8, "HSE06, relaxed": 1.91}, "calculated_static_permittivity_in_the_correction": 13.4, "charges": [{"charge": "+1", "starting_structures": "24", "hydrogen_is": "H on metal", "hydrogen": [{"nearest_O_Å": 2.408, "its_metals": "Sn at 1.87 Å (5 O), Sn at 1.89 Å (5 O)", "Bader_charge_e": -0.46}], "from_the_chosen_site_Å": 0.34, "film's_change": {"furthest_move": "O by 1.00 Å", "move_over_0.5_Å": "6 O and 1 Sn", "bonds_broken": "3 Sn–O", "bonds_made": "3 Sn–O"}, "atoms_within_3.5_Å_xyz": "H 0.00 0.00 0.00; Sn -0.67 0.90 -1.50; Sn 0.87 -0.48 1.61; O 0.66 2.18 -0.77; O -0.34 -2.12 1.30; O -1.95 -0.89 -1.33; O -0.75 0.45 2.44; O 2.12 -1.60 0.49; O 0.12 -0.46 -2.83; Sn -1.56 -2.40 -0.16; O 2.47 0.77 1.66; O -2.48 1.76 -1.51; O 3.19 0.35 -1.19; O 0.33 -3.13 -1.38", "H's_wavenumbers_cm⁻¹": [1686, 842, 604], "formation_energy_eV": {"r²SCAN": 2.63, "HSE06": 2.52, "DD-PBE0": 2.88, "HISS": 3.08, "HSE06, relaxed": 2.56}, "of_which_the_images'_correction_in_r²SCAN_eV": 0.07, "to_add_for_a_free_energy_eV": {"note": "Those two gases can't be in equilibrium together. In H₂, water sets a far lower potential for O, which wasn't calculated."}}, {"charge": "0", "starting_structures": "10, of which 6 gave electrons to the conduction band", "hydrogen_is": "H on metal", "hydrogen": [{"nearest_O_Å": 2.742, "its_metals": "Sn at 1.73 Å (5 O)", "Bader_charge_e": -0.37}], "trapped_electrons": {"of_the_highest_filled_level": "Sn with 3 O has 31% (and gains 0.59 e)"}, "from_the_chosen_site_Å": 0.87, "film's_change": {"furthest_move": "O by 1.25 Å", "move_over_0.5_Å": "3 O", "bonds_broken": "3 Sn–O", "bonds_made": "3 Sn–O"}, "trapped_electrons'_Kohn–Sham_level_eV": {"r²SCAN": -0.05, "HSE06": -0.56, "DD-PBE0": -1.29, "HISS": -1.15, "HSE06, relaxed": -0.69}, "formation_energy_eV": {"r²SCAN": 4.37, "HSE06": 4.13, "DD-PBE0": 4.15, "HISS": 4.43, "HSE06, relaxed": 4.12}}, {"charge": "−1", "starting_structures": "72, of which 41 trapped their charge elsewhere in the film, 5 gave electrons to the conduction band and 2 went to another place or bonding", "hydrogen_is": "H on metal", "hydrogen": [{"nearest_O_Å": 2.569, "its_metals": "Sn at 1.81 Å (5 O), Sn at 2.20 Å (5 O)", "Bader_charge_e": -0.45}], "trapped_electrons": {"of_the_highest_filled_level": "Sn with 3 O has 18% (and gains 0.71 e), Sn with 5 O has 9% (and gains 0.53 e)", "closest_of_those_metals": "Sn–Sn at 2.96 Å, against 3.48 in the perfect film"}, "from_the_chosen_site_Å": 0.48, "film's_change": {"furthest_move": "O by 1.37 Å", "move_over_0.5_Å": "3 O and 1 Sn", "bonds_broken": "3 Sn–O", "bonds_made": "3 Sn–O"}, "atoms_within_3.5_Å_xyz": "H 0.00 0.00 0.00; Sn 0.69 -0.62 1.56; Sn -0.91 1.08 -1.69; O -0.91 0.36 2.38; O -0.50 -2.29 1.25; O -2.17 -0.81 -1.42; O 2.28 0.78 1.52; O 0.33 -2.53 -1.27; Sn -1.53 -2.40 -0.43; O 2.24 -1.73 0.78; Sn 1.91 1.93 -1.43; O -0.18 -0.40 -3.06; O 2.95 0.19 -1.30; O -1.97 2.46 1.20", "H's_wavenumbers_cm⁻¹": [1444, 780, 668], "trapped_electrons'_Kohn–Sham_level_eV": {"r²SCAN": -0.34, "HSE06": -0.93, "DD-PBE0": -1.66, "HISS": -1.52, "HSE06, relaxed": -1.03}, "formation_energy_eV": {"r²SCAN": 4.8, "HSE06": 4.4, "DD-PBE0": 4.08, "HISS": 4.36, "HSE06, relaxed": 4.35}, "of_which_the_images'_correction_in_r²SCAN_eV": 0.09, "to_add_for_a_free_energy_eV": {"for its H, against 0.05 bar of H₂": {"100 °C": 0.29}, "note": "Those two gases can't be in equilibrium together. In H₂, water sets a far lower potential for O, which wasn't calculated."}}], "level_(+1/−1)_from_the_conduction_edge_eV": {"r²SCAN": 1.09, "HSE06": 0.94, "DD-PBE0": 0.6, "HISS": 0.64, "HSE06, relaxed": 0.89}, "stable_charge_at_the_conduction_edge,_before_any_hop": {"r²SCAN": "+1", "HSE06": "+1", "DD-PBE0": "+1", "HISS": "+1", "HSE06, relaxed": "+1"}, "those_methods_agree_on_it": true, "formation_energy_of_this_site's_vacancy_with_no_H,_before_any_settling_elsewhere,_by_charge_eV": {"+2": {"r²SCAN": 1.78, "HSE06": 1.77, "DD-PBE0": 2.48, "HISS": 2.74, "HSE06, relaxed": 1.85}, "0": {"r²SCAN": 3.08, "HSE06": 2.8, "DD-PBE0": 2.84, "HISS": 3.16, "HSE06, relaxed": 2.81}}, "energy_of_filling_it_from_H₂,_for_each_H,_with_electrons_at_the_conduction_edge_eV": {"from charge 0 to +1": {"r²SCAN": -0.45, "HSE06": -0.28, "DD-PBE0": 0.05, "HISS": -0.08, "HSE06, relaxed": -0.25}, "from charge +2 to +1": {"r²SCAN": 0.85, "HSE06": 0.75, "DD-PBE0": 0.4, "HISS": 0.34, "HSE06, relaxed": 0.71}}, "notes": ["At charge +1, the film doesn't go back once the defect is undone, but in r²SCAN stays 0.20 eV over where it began.", "At charge 0, in r²SCAN and HSE06, the highest filled level lies over the conduction edge or within 0.6 eV of it, so in a larger cell the band may take its electrons.", "At charge −1, a start whose charge was trapped further off, and so doesn't count as this defect's, lay 1.0 eV lower in the search.", "At charge −1, a start in which the vacancy or its H went to another place or bonding lay 1.2 eV lower in the search."], "note_on_the_runs": "A run of rough relaxations has up to four, with the time of all and the steps of the longest.", "run_times": ["rough r²SCAN relaxations of a search, in our DFT code, 52 runs (156 atoms): 53 to 2,118 s each on 4 vCPUs (AMD EPYC, Intel Xeon).", "relaxations with a learned potential, and not DFT, 2 runs (156 atoms): 6 to 8 s each on one shared H100.", "r²SCAN relaxation and single point, in our DFT code, 5 runs (156 atoms): 170 to 478 s each on 8 vCPUs (AMD EPYC).", "single points in HSE06, DD-PBE0, HISS, with the search for lower states, in our DFT code (156 atoms): 2,339 s on 16 vCPUs (Intel Xeon).", "HSE06 relaxation and single point, in our DFT code, 4 runs (156 atoms): 21 to 57 s each on one H100.", "r²SCAN force constants by finite differences, in our DFT code, 3 runs (156 atoms): 168 to 295 s each on 8 vCPUs (AMD EPYC, Intel Xeon).", "single points in HSE06, DD-PBE0, HISS, with the search for lower states, in our DFT code, 3 runs (156 atoms): 43 to 132 s each on one H100.", "the molecule O₂ in each method, in our DFT code (2 atoms): 82 s on one H200.", "the molecule H₂ in each method, in our DFT code (2 atoms): 61 s on one H200.", "single points in r²SCAN, HSE06, DD-PBE0, HISS, with the search for lower states, in our DFT code (156 atoms): 4,102 s on 32 vCPUs (Intel Xeon).", "single points in HSE06, with the search for lower states, in our DFT code (156 atoms): 39 s on one H100."]}